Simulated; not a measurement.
{"formula": "BaAgPb2F8", "space_group": "P-1", "property": "refractive index and optical absorption", "method": {"name": "r²SCAN by independent particles, moved to HSE06's gap, without excitons, local fields, phonons or spin–orbit coupling", "program": "dft", "known_error": "We have no test on magnets, and in our tests on 54 other crystals with direct gaps over 1.2 eV, it missed the refractive index measured below the gap by 3% on average."}, "notes": ["The onsets share the error of HSE06's gap. We have no test on such magnets, and in our tests on 44 magnetic insulators of 3d metals HSE06 missed the measured gap by 0.7 eV on average.", "The remaining notes are on the crystal's structure and ground state.", "r²SCAN can choose the wrong magnetic order, or give one to a crystal that really has none."], "caution": "Some of these results are doubtful; see the notes after them.", "values": {"refractive_index_at_long_wavelengths": 1.73, "electronic_permittivity": 2.98, "refractive_index_at_589_nm": 1.79, "refractive_index_at_589_nm_by_polarisation": {"at 36° from a": 1.71, "at 36° from c": 1.79, "at 40° from b": 1.87}, "birefringence_at_long_wavelengths": 0.102, "birefringence_at_589_nm": 0.155, "abbe_number": null, "onset_of_direct_absorption_at_1_per_μm_eV": 2.51, "onset_above_band_gap_eV": 0.03, "onset_of_direct_absorption_at_10_per_μm_eV": 4.59, "direct_absorption_at_589_nm_per_μm": 0, "efficiency_of_an_ideal_solar_cell_0.5_μm_thick_by_direct_absorption_percent": 10.6}, "structure": {"cell": {"a": 4.274, "b": 5.918, "c": 8.282, "alpha": 86.66, "beta": 87.16, "gamma": 85.93}, "sites": [["Ag", "1a", 0, 0, 0], ["Ba", "1b", 0, 0, 0.5], ["Pb", "2i", 0.4845, 0.4935, 0.7589], ["F", "2i", 0.022, 0.3159, 0.26], ["F", "2i", 0.0517, 0.189, 0.7801], ["F", "2i", 0.4096, 0.7744, 0.9649], ["F", "2i", 0.4874, 0.2651, 0.4934]], "relaxed_in": "r²SCAN", "starting_structure": "a calculated one from the Alexandria database"}, "ground_state": {"method": "r²SCAN", "program": "dft", "energy_above_hull_meV_per_atom": 42, "magnetic_order": "antiferromagnetic"}, "notes_on_the_results": {"notes": ["Every transition is moved up by 1.29 eV, which makes the least direct gap 2.51 eV, as in HSE06. The band gap in HSE06 is 2.48 eV, and without phonons nothing is absorbed between the two.", "The transition across r²SCAN's least direct gap is forbidden or nearly so: its Kane energy 2|p|²/m is under 0.01 eV. No transition at that point up to 3.0 eV higher has a mean Kane energy of 1 eV.", "Some polarisation reaches 1 per μm at 2.51 eV, and at 2.87 eV all of them do, a spread of 0.35 eV. The first polarisation lies at 6° from b and the last at 40° from a, 86° apart. In between, the strongest absorption falls back to 0.56 per μm, at 2.69 eV.", "Up to 10 eV, the mean ε₂, smoothed by 0.1 eV, has peaks of 0.72 at 2.9 eV, 0.98 at 5.4 eV, 2.9 at 7.4 eV and 2.8 at 8.6 eV.", "The mean index rises by 0.1514 from 656 to 486 nm, for an Abbe number of 5.2, which doesn't count, since the crystal absorbs at or near those wavelengths.", "Sunlight (AM1.5G) offers 6.4 mA/cm² above the band gap of 2.48 eV, of which a film 500 nm thick on a mirror, with no reflection at its front, absorbs 5.3. With only the radiative loss of a perfect absorber with that gap, a film's efficiency would be 10.6%. That is as uncertain as the absorption near the edge.", "The shift exceeds the gap that it corrects, so the strength of the absorption near the edge is uncertain. Where that absorption is strong, the index is uncertain too, even at long wavelengths. In a magnet one shift for all transitions is crude, and those within an ion's own shell, which colour many such crystals, are missing. If p, d or f levels of Pb form a band edge, spin–orbit coupling mixes them, which can brighten a weak or forbidden transition, though not one that parity forbids, and can shrink the spread between polarisations.", "The remaining notes are on the crystal's structure and ground state.", "Without a U, the gap in r²SCAN of a compound with moments on an open d shell can be several times too narrow."]}, "run_times": {"this_property": ["HSE06 single point with band energies (24 atoms, 20 k-points, bands at 6 k-points, spin-polarised): 62 s on 16 vCPUs (Intel Xeon).", "r²SCAN single point with independent-particle optics (24 atoms, 108 k-points, 207 bands, k·p interpolation between the k-points, spin-polarised): 2.5 min on 16 vCPUs (AMD EPYC).", "r²SCAN single point with independent-particle optics (24 atoms, 108 k-points, 1 k-point for the optics, 43 empty bands, spin-polarised): 2.3 min on 16 vCPUs (Intel Xeon).", "Together these used 94 vCPU-minutes."]}}